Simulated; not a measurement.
{"formula": "Ti3Ge", "space_group": "Cmcm", "property": "relaxed structure and formation energy", "method": {"name": "r²SCAN", "program": "dft", "known_error": "On alloys and other crystals with few anions or none in our tests, it missed measured formation enthalpies by 0.05 eV per atom and volumes by 1.5% on average. Its competing phases and elements may have used any of our builds. Put on one zero, their energies agreed within 0.13 meV per atom in nine of ten, but about one magnetic run in fifty ended in another state."}, "notes": ["A learned potential took the relaxation's first steps, and DFT finished it. No distortion of lower symmetry was looked for, except any that an order of spins or orbitals brings, so the crystal may be unstable against one.", "The hull is built from a list of measured and predicted phases of these elements, in the same method. Most of those were relaxed by a learned potential and then loosely by DFT, which in a few left the potential's cell as it was.", "In our tests the cohesive energies of 22 transition metals missed by 0.4 eV per atom on average, and a compound carries its elements' errors in proportion.", "The states at the Fermi level are averaged over about 0.1 eV.", "A label such as Ti1 counts that element's sites, in the structure's order.", "The formation energy is relative to ω-Ti (lower in r²SCAN than its usual form) and diamond Ge."], "caution": "Some of these results are doubtful; see the notes after them.", "structure": {"cell": {"a": 5.983, "b": 9.436, "c": 4.542}, "sites": [["Ti", "4c", 0, 0.1421, 0.25], ["Ti", "8g", 0.2318, 0.4035, 0.25], ["Ge", "4c", 0, 0.6683, 0.25]], "relaxed_in": "r²SCAN", "before_relaxation": {"source": "a calculated one from the Open Quantum Materials Database", "space_group": "P6_3/mmc", "cell": {"a": 5.672, "c": 4.579}, "sites": [["Ti", "6h", 0.8308, 0.6616, 0.25], ["Ge", "2c", "1/3", "2/3", 0.25]]}}, "values": {"formation_energy_eV_per_atom": -0.455, "energy_above_hull_meV_per_atom": 47, "cohesive_energy_eV_per_atom": 4.94, "band_gap_eV": 0.0, "states_at_fermi_level_per_eV_per_atom": 0.48, "unenhanced_sommerfeld_coefficient_mJ_per_K2_per_mol_of_atoms": 1.12, "density_g_per_cm3": 5.6, "volume_Å3_per_atom": 16.03, "magnetic_order": "antiferromagnetic", "kind_of_order_is_decided_in_this_method": false, "net_moment_μB_per_formula_unit": 0.0, "dimensions_of_bonding": 3, "is_polar": false, "nearest_neighbours_Å": {"Ti–Ge": 2.74, "Ti–Ti": 2.76}, "neighbours": {"Ti1": "8 Ti (2 at 2.76, 4 at 2.81 and 2 at 2.83 Å) and 4 Ge (2 at 2.89 and 2 at 3.00 Å) [anticuboctahedron]", "Ti2": "4 Ge (1 at 2.74, 2 at 2.75 and 1 at 2.86 Å) and 8 Ti at 2.76 to 3.21 Å", "Ge": "12 Ti at 2.74 to 3.00 Å [anticuboctahedron]"}, "shortest_distances_of_other_pairs_Å": {"Ge–Ge": 3.9}, "lowest_mixture_of_other_formulas": [{"formula": "Ti2Ge", "space_group": "P-62m", "share_of_atoms": 0.75, "formation_energy_eV_per_atom": -0.67, "structure_is_from": "Alexandria"}, {"formula": "Ti", "share_of_atoms": 0.25}], "energy_above_that_mixture_meV_per_atom": 47}, "notes_on_the_results": {"notes": ["The crystal's relaxation began in space group P6_3/mmc with 8 atoms in the primitive cell, and didn't keep that symmetry.", "Another structure of this formula, one built by analogy in space group P4_2/n, lies 41 meV per atom below the crystal. That structure has a formation energy of −0.496 eV per atom and 16.9 Å³ per atom, and is listed with 32 atoms in its primitive cell. On its own mesh of k-points, that structure's gap is zero in r²SCAN.", "Another structure of this formula, one from the Materials Project in space group I-4, lies 31 meV per atom below the crystal.", "The magnetic order is undecided, since the lowest states are too close to rank with confidence. DFT often gives a metal weak moments that the real one lacks, so this one's may not be real."]}, "run_times": {"relaxation_and_ground_state": ["The learned potential PET-MAD, first guess at the structure, which DFT may not use (8 atoms): 10 s on 4 vCPUs (Intel Xeon).", "r²SCAN single point, 14 runs: from 7 s (8 atoms, 392 k-points, light settings) to 51 s (8 atoms, 392 k-points, spin-polarised, light settings) on 4 vCPUs (AMD EPYC), summing to 5.4 min.", "r²SCAN single point, 6 runs: from 10 s (16 atoms, 196 k-points, spin-polarised, light settings) to 39 s (16 atoms, 550 k-points, spin-polarised) on 16 vCPUs (AMD EPYC), summing to 1.8 min.", "r²SCAN relaxation, 2 runs (8 atoms, 392 k-points): 14 s (5 steps) and 20 s (7 steps) on 4 vCPUs (AMD EPYC).", "r²SCAN relaxation, 2 runs (16 atoms): 14 s (144 k-points, 7 steps) and 2.3 min (550 k-points, spin-polarised, 10 steps) on 16 vCPUs (AMD EPYC).", "r²SCAN single point with band energies (16 atoms, 550 k-points, bands at 170 k-points, spin-polarised): 60 s on 16 vCPUs (AMD EPYC).", "Together these used 1.8 vCPU-hours."]}}